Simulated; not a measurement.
{"formula": "HfZr4Ru", "space_group": "C2/m", "property": "plasma frequency and Fermi velocity", "method": {"name": "r²SCAN", "program": "The DFT code and BoltzTraP2 26.3.1", "known_error": "In our tests on 28 metals, its plasma frequencies missed the measured ones by 13% in the median and were mostly too high, most of all in the magnets Fe and FeSn, at 1.7 and 2.6 times the measured."}, "notes": ["BoltzTraP2 interpolated the bands from 3426 irreducible k-points. The sums over the Fermi surface are at 300 K, without spin–orbit coupling. The plasma frequency is Drude's, unscreened. All electrons are taken to have one mean free path λ, which isn't calculated. Correlations that make electrons heavier are left out."], "structure": {"cell": {"a": 10.378, "b": 4.872, "c": 5.991, "beta": 124.19}, "sites": [["Hf", "2a", 0, 0, 0], ["Zr", "4i", 0.2937, 0, 0.6516], ["Zr", "4i", 0.3515, 0, 0.1905], ["Ru", "2c", 0, 0, 0.5]], "relaxed_in": "r²SCAN", "starting_structure": "a calculated one from the Alexandria database"}, "values": {"plasma_frequency_eV": 2.94, "rms_fermi_velocity_1e5_m_per_s": 3.18, "resistivity_times_mean_free_path_1e-16_ohm_m2": 19.9, "lowest_plasma_frequency_eV": 2.7, "highest_plasma_frequency_eV": 3.23, "resistivity_times_mean_free_path_along_best_axis_1e-16_ohm_m2": 16.1, "resistivity_times_mean_free_path_along_worst_axis_1e-16_ohm_m2": 23.8}, "ground_state": {"method": "r²SCAN", "program": "dft", "energy_above_hull_meV_per_atom": 77, "magnetic_order": "none"}, "notes_on_the_results": {"notes": ["The plasma frequency is 3.23 eV along b, 2.87 at 14° from the normal to the bc plane and 2.70 at 14° from c, with a root mean square of 2.94. On their own k-mesh, these sums have 0.68 states per eV and atom at the Fermi level.", "The resistivity times λ is 16.1 × 10⁻¹⁶ Ω m² along b, 21.3 at 4° from the normal to the ab plane and 23.8 at 4° from a, with a harmonic mean of 19.9."]}, "run_times": {"this_property": ["r²SCAN single point with band energies (6 atoms, 384 k-points, bands at 164 k-points): 24 s on 4 vCPUs (AMD EPYC).", "r²SCAN single point with band energies, 7 runs (6 atoms, 384 k-points): from 10 s (bands at 320 k-points) to 26 s (bands at 1,713 k-points) on 16 vCPUs (AMD EPYC), summing to 1.9 min.", "BoltzTraP2, band interpolation and Boltzmann transport, 3 runs (6 atoms, 6 bands): from 4 s (164 irreducible k-points) to 7 s (1,214 irreducible k-points) on 4 vCPUs (AMD EPYC), summing to 15 s.", "BoltzTraP2, band interpolation and Boltzmann transport (6 atoms, 6 bands, 3,426 irreducible k-points): 27 s on 32 vCPUs (AMD EPYC).", "Together these used 47 vCPU-minutes."]}}